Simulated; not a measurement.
{"formula": "Ni2Pt3Ag", "space_group": "P4/mmm", "property": "magnetocrystalline anisotropy and orbital moments", "method": {"name": "r²SCAN with spin–orbit coupling, in the projected form, by second variation, summed by tetrahedra", "program": "dft", "known_error": "On 20 ferromagnetic metals in our tests, given their measured structures and orders, it had the measured easy direction for 16 and the anisotropy constant within a factor of two for 10, but another order can reverse its sign. r²SCAN has no unique form for spins that can tilt. On 60 random magnets with small cells, in the DFT code but with smearing, older PAW data and coarser k-meshes, the spin–orbit part in its multicollinear form, which we trust less, differed from the projected form's by a median of 21%, and had the other sign for 6. In the projected form, second variation came within 10% of self-consistent runs for 56 of the 58 of those that had both."}, "notes": ["With so heavy an element, second variation can be a third off a self-consistent result.", "The anisotropy is for 0 K, and includes the dipolar energy. We haven't tested the orbital moments against measurements.", "An element's sites are numbered as they come in the structure.", "The remaining notes are on the crystal's structure and ground state.", "r²SCAN can give a metal moments that are too large, or that the real one lacks, and can choose the wrong order."], "structure": {"cell": {"a": 2.746, "c": 11.258}, "sites": [["Ni", "2g", 0, 0, 0.157], ["Pt", "1c", 0.5, 0.5, 0], ["Pt", "2h", 0.5, 0.5, 0.3085], ["Ag", "1b", 0, 0, 0.5]], "relaxed_in": "r²SCAN", "starting_structure": "a calculated one from the Alexandria database"}, "values": {"anisotropy_constant_MJ_per_m3": -5.1, "anisotropy_energy_meV_per_magnetic_atom": -1.4, "easy_plane_at_right_angles_to": "c", "direction_is_clear_of_the_k_point_error": true, "field_that_turns_it_out_of_the_plane_T": 33, "spin_magnetisation_T": 0.39, "orbital_moments_μB": {"spins along c": {"Ni": 0.047, "Pt1": 0.097, "Pt2": 0.076}, "spins along a": {"Ni": 0.004, "Pt1": 0.118, "Pt2": 0.106}}}, "ground_state": {"method": "r²SCAN", "program": "dft", "energy_above_hull_meV_per_atom": 26, "magnetic_order": "ferromagnetic"}, "notes_on_the_results": {"notes": ["Spin–orbit coupling is added to the collinear state by second variation. In r²SCAN the spin moments within atomic spheres are Ni 1.05, Pt1 0.41, Pt2 0.27 μB. The magnetic atoms are taken to be those of Ni.", "The spins lie in the plane at right angles to c. Along c they cost 1.35 meV per magnetic atom more, so K = −5.10 MJ/m³, to within about 0.32 from the k-points and how they are summed.", "In meV per magnetic atom, the energy along a less that along c is made of −1.17 from spin–orbit coupling in second variation with smearing, −0.17 from removing the smearing and −0.01 from the dipolar fields between the atoms (without a sample's shape). Half the change in each element's spin–orbit energy is Ni +0.62, Pt −1.38, Ag −0.01. That splits what two elements cause together equally between them, and would add up to the first part if second order were exact. Here the shares add up to −0.76, which is far from it, so they are at best a rough guide to which element causes the anisotropy.", "Orbital moments are means over a site's atoms, projected on orthogonalised (Löwdin) atomic orbitals, in second variation, and positive where parallel to the atom's spin.", "As a magnet it has no easy axis, and so no magnetic hardness.", "The dipolar part is summed over the spin density of the run without spin–orbit coupling. It leaves out each atom's field on itself, taking an atom to be all the points that lie nearest to it.", "In its projected form, r²SCAN sees the spin density only along the direction that is being tested, so a tilt of the spins away from that direction has no exchange field.", "The finest k-mesh has 17,496 points. The directions' energies are summed on it by tetrahedra, which have no smearing but converge more slowly with the k-mesh. The density, the spin and orbital moments and the elements' shares have a Gaussian smearing of 0.1 eV. The PAW data and the cutoff, of 627 eV, are the defaults of the DFT code."]}, "run_times": {"this_property": ["r²SCAN single point (6 atoms, 648 k-points, spin-polarised): 27 s on 4 vCPUs (Intel Xeon).", "NumPy and SciPy, dipolar sum over the spin density: 3 s on 4 vCPUs (Intel Xeon).", "r²SCAN single point with force-theorem magnetic anisotropy, continued from the converged state, 2 runs (6 atoms, 648 k-points, spin-polarised): 3.6 min (5,184-point k-mesh for the non-self-consistent bands) and 8.6 min (17,496-point k-mesh for the non-self-consistent bands) on 4 vCPUs (Intel Xeon).", "Together these used 51 vCPU-minutes."]}}